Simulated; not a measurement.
{"formula": "ThCl4", "space_group": "I4_1/amd", "property": "point defect", "of": {"defect": "Y on Th's site"}, "method": {"name": "HSE06 supercell at one k-point, with the atoms held where r²SCAN+rVV10 left them after a search in PBEsol, and corrected for its size", "program": "VASP 6.6.1, with our DFT code for the band gap and the permittivities, and pydefect 0.10.1 for the correction", "known_error": "Only two deep acceptors' levels were checked, which were 0.06 and 0.13 eV deeper than measured; it binds localised holes less deeply than our study in r²SCAN, by up to 2 eV in the widest gaps."}, "notes": ["Charges from +3 to −1 were calculated, in a supercell of 50 atoms whose images lie 11.3 Å apart. There, at one mean-value k-point, away from Γ, VASP relaxed 16 defect structures with PBEsol, and then, with r²SCAN+rVV10, the best at each charge that the defect held. A relaxation stops, often at its first step in the second functional, once it is predicted to gain under 4 meV more in the first or 8 meV in the second, and that gain is counted. One that runs out of steps may have up to 50 meV left. The size correction (after Kumagai and Oba) uses a static permittivity of 6.5 to 11.2 by axis.", "Only the nearest neighbours are listed, so longer bonds may be left out.", "The remaining notes are on the crystal's structure and ground state.", "A real form can lie above another if it is made at high pressure or temperature. DFT can also misrank two forms, as r²SCAN puts rutile above anatase, and hcp Co above bcc.", "The gap of a halide in r²SCAN+rVV10 is typically 25 to 35% too narrow, by our tests.", "With spin–orbit coupling a gap in r²SCAN+rVV10 is usually too narrow, so it needn't be nearer the real one than the gap without."], "caution": "Some of these results are doubtful; see the notes after them.", "values": {"host_band_gap_eV": 5.32, "stable_charges": [0, -1], "further_charges_may_be_stable": true, "transition_levels": [{"charges": "0/-1", "above_valence_band_eV": 0.72, "below_conduction_band_eV": 4.6}]}, "structure": {"origin_choice": 2, "cell": {"a": 8.508, "c": 7.46}, "sites": [["Th", "4a", 0, 0.75, 0.125], ["Cl", "16h", 0, 0.0629, 0.2024]], "relaxed_in": "r²SCAN+rVV10", "starting_structure": "a measured one from the Crystallography Open Database"}, "ground_state": {"method": "r²SCAN+rVV10", "program": "our DFT code", "energy_above_hull_meV_per_atom": 14, "magnetic_order": "none"}, "notes_on_the_results": {"notes": ["VASP then ran HSE06 on two of the defect's structures and on the perfect cell, with the atoms held. Those are the states that were stable in r²SCAN or might become so, and the hybrid hasn't tested any other charge. The valence-band top is the perfect cell's highest level, moved by r²SCAN's step from its k-point to the true top, and the gap of 5.3 eV is HSE06's by our DFT code. These values leave out spin–orbit coupling, which narrows the ground state's gap by 0.13 eV.", "As the Fermi level rises through the gap, the defect's charge goes from 0 to −1. (0/−1) lies 0.72 eV above the valence-band top and 4.60 eV below the conduction-band bottom. No positive state was found to be stable in the gap (but no starting structure put a second hole into the first one's distortion).", "Counting from the valence-band top, the study from r²SCAN+rVV10's energies, in the same gap, has (0/−1) at 1.36 eV. That study's energy at a charge of 0 isn't plain r²SCAN's, whose self-interaction tends to spread a carrier. The trapped hole's energy is taken from its orbital, as calculated in the same structure without that carrier.", "At a charge of −1, it has 8 Cl at 2.68 to 2.94 Å, where Th had 8 Cl at 2.72 to 2.92 Å. At a charge of 0, with one unpaired electron and 95% of the atoms' spin on two Cl, it has 7 Cl at 2.55 to 2.88 Å, where Th had 8 Cl at 2.72 to 2.92 Å (of which 1 Cl is now 3.21 Å away), and lies 0.4 Å off the site.", "With self-interaction taken out, the study in r²SCAN traps a hole 1.36 eV from the valence-band top, at a charge of 0. Methods can differ by half an eV or more on such a carrier, even on one structure.", "Much of the conduction-band bottom lies on Th, whose 5f levels r²SCAN+rVV10 misplaces, so the defect's levels are less sure than usual.", "HSE06 often makes so wide a gap too narrow, by a few tenths of an eV or, in the widest, by over 2 eV, so levels may lie further from one edge or both than is given, and one just inside the true gap may be missed.", "The remaining notes are on the crystal's structure and ground state.", "The crystal lies 14 meV per atom above another structure of this formula, one from the Materials Project in space group I4_1/a."]}, "run_times": {"this_property": ["Our DFT code, r²SCAN single point, 2 runs (10 atoms): 5 s (32 k-points) and 11 s (144 k-points) on 4 vCPUs (AMD EPYC).", "Our DFT code, r²SCAN single point with band energies, 3 runs (10 atoms, 32 k-points): from 6 s (bands at 17 k-points) to 11 s (bands at 18 k-points) on 4 vCPUs (AMD EPYC), summing to 25 s.", "Our DFT code, HSE06 single point with band energies, 2 runs (10 atoms, 3×3×3 k-mesh): 25 s (bands at 1 k-point) and 33 s (bands at 2 k-points) on 16 vCPUs (AMD EPYC).", "Our DFT code, r²SCAN single point with band energies (10 atoms, 4×4×4 k-mesh, bands at 4 k-points): 8 s on 4 vCPUs (AMD EPYC).", "Our DFT code, r²SCAN DFPT Γ-point phonons, permittivity and Born charges with their ground state (10 atoms, 32 k-points, further k-points of its own for the field's response): 18 s on 16 vCPUs (AMD EPYC).", "pydefect, finite-size charge corrections, 22 runs: 2 to 3 s each on 4 vCPUs, summing to 49 s.", "Its runs, timed or not, include those on the perfect crystal, and the semilocal search for the defect's structures."]}}